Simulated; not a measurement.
{"formula": "CsMnF4·2H2O", "space_group": "C2/c", "property": "a calculation that gave no result", "of": {"calculation": "magnetocrystalline anisotropy", "settings": {"functional": "r2SCAN", "self-consistent": false}}, "method": {"name": "magnetocrystalline anisotropy, for the crystal as relaxed in r²SCAN+U (U = 1.7 eV on Mn)", "program": "dft"}, "notes": ["The remaining notes are on the crystal's structure and ground state.", "A measured crystal that otherwise matches it is reported with a distortion to a lower symmetry, which the calculated one lacks.", "In our tests on five chlorides and bromides, the gap in r²SCAN with a U was up to 1.5 eV too narrow. We have tested no fluoride, whose gap may be several eV too narrow.", "r²SCAN+U can choose the wrong magnetic order, or give one to a crystal that really has none."], "caution": "The crystal's structure or ground state is in some doubt; see the notes after the results.", "structure": {"cell": {"a": 11.971, "b": 6.576, "c": 9.31, "beta": 122.56}, "sites": [["Cs", "4e", 0, 0.2205, 0.25], ["Mn", "4c", 0.25, 0.25, 0], ["O", "8f", 0.1269, 0.3563, 0.7311], ["H", "8f", 0.0465, 0.2831, 0.6474], ["H", "8f", 0.1698, 0.405, 0.6728], ["F", "8f", 0.0968, 0.1675, 0.9885], ["F", "8f", 0.2326, 0.4899, 0.5644]], "relaxed_in": "r²SCAN+U (U = 1.7 eV on Mn)", "starting_structure": "a measured one from the Crystallography Open Database"}, "ground_state": {"method": "r²SCAN+U", "program": "dft", "energy_above_hull_meV_per_atom": 0, "magnetic_order": "ferromagnetic", "kind_of_order_is_decided_in_this_method": false}, "notes_on_the_results": {"notes": ["The anisotropy is not settled, since second variation comes out unstable, and self-consistent runs alone aren't made for an order of so low a symmetry. The finest k-mesh has 36 points, with a smearing of 0.05 eV. An unstable response may be the method's fault, or the calculated collinear order may be no minimum.", "The remaining notes are on the crystal's structure and ground state.", "The crystal's relaxation began in space group C2 with 24 atoms in the primitive cell, and ended within 0.03 Å of the higher symmetry of space group C2/c.", "The magnetic order is undecided, since the lowest states are too close to rank with confidence.", "The gap depends on the order: in r²SCAN+U and on the same k-points, another state, with opposed spins and no net moment, has a gap that is 0.08 eV wider."]}, "run_times": {"this_calculation": ["r²SCAN single point with force-theorem magnetic anisotropy, stopped by an error, 3 runs (24 atoms, 36 k-points, spin-polarised): 30 to 57 s each on 16 vCPUs (AMD EPYC), summing to 2.0 min.", "r²SCAN single point (24 atoms, 36 k-points, spin-polarised): 46 s on 16 vCPUs (AMD EPYC).", "pymatgen, Ewald sums of magnetic dipoles: 1 s on 4 vCPUs (AMD EPYC).", "Together these used 44 vCPU-minutes."]}}